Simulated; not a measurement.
{"what": "The least recoil energy that knocks HfCl off a surface, as in sputtering and in the ion step of plasma atomic layer etching", "surface": "bare amorphous HfO₂, then modified (O replaced by 2 Cl: 1 in the cell, or 0.8 per nm²)", "kick": "It's given to the group HfCl, led by its Hf, with ligands that it shared with its neighbours, along the outward normal. All its atoms get the same velocity, whereas a real collision usually hits one. Of a recoil of the Hf alone, only 83% would be the motion of the group as a whole, so its threshold could be quite different.", "series": "Other records change the material, its ending, the modifier, its coverage, the kicked atoms or the angle.", "method": "Born–Oppenheimer molecular dynamics in plane-wave PAW DFT, with r²SCAN in VASP, a cutoff of 400 eV and no dipole correction. It has Γ alone, Gaussian smearing of 0.08 eV, whose free energy it follows, and the PAW files Cl, H, Hf_pv and O.", "search": "The kicked atoms are given one common velocity, and the rest start still, at 0 K. Velocity Verlet moves them on VASP's forces, with no thermostat and a time step that keeps each move under about 0.1 Å. As bonds stretch, the electrons are solved again from spin-polarised starts, and a lower state is taken. A trial near the threshold then goes back to about where that state became the lower. The energy that it still gains is added to the outward motion of the kicked atoms and their ligands. A trial ends once the leading atom has turned back, or has come clear, with whatever it carries, by 2.5 Å more than the covalent radii's sum and at least 4 Å, or by 0.8 Å less once it's over the whole slab and pulled by under 0.2 eV/Å. One that does neither in 1.6 ps or 700 steps, or that nears the slab's next image, counts as not leaving. One that is clear counts as leaving if it has energy to spare. That is its kinetic energy along the normal, less the binding that remains and the numerical drift of the total energy, of which a hot molecule, or one with atoms that weren't kicked, is charged only its rise's share. The binding comes from the slab and the fragment calculated apart, each neutral and as it stands. Kicks are tried until one that takes it off and one that doesn't lie within 6%. That assumes that a stronger kick never does less, which can fail where the atom runs into others or can take them with it. Where that seemed likely, a weaker kick was tried too.", "limits": "This is one site and one direction, and counts only the first flight. What leaves is taken to be neutral, and the electrons stay in their lowest state that was found. Their total spin is free to change, which a real flight may be too quick for, and would then cost more. There are no vibrations, which would spread the threshold, and no spin–orbit coupling, which would lower it for a heavy open-shell atom. It isn't the ion energy at which sputtering begins, since an ion passes on only part of its energy, and that has to be turned outwards.", "check_against_measurements": "Three thresholds in r²SCAN were checked against electron-beam damage. A threshold's largest part is the energy to free an atom, which was checked by 24 elements' cohesive energies, without zero-point or spin–orbit terms. In r²SCAN those are a mean of 0.36 eV (6%) off, and the differences between elements 0.51 eV (25%), of which 94% have the right sign. The three thresholds meet the marks that were set beforehand, and those differences miss theirs, of 20%. Neither check has a surface of this sort, so it's unchecked.", "slab": "Hf₂₈Cl₂H₆O₅₈, over 119 Å². The slab was cut from a glass that the learned potential PET-MAD-S 1.6 quenched from the melt, and that r²SCAN+rVV10 relaxed to zero stress. Its lower part is held, and carries three split water molecules. That potential placed the water, and annealed the slab, and r²SCAN+rVV10 then chose among several forms. Of the surface before its modification: This is one patch of 1.2 nm² of one glass, whose sites differ from each other and from other patches'. The modified layer is the lowest, in r²SCAN+rVV10 in our DFT code, of those that learned potentials proposed after 5,182 trial structures. A plasma leaves a layer that is less ordered, and often thicker. Its lattice is r²SCAN+rVV10's, from our DFT code. Its free atoms were relaxed in r²SCAN in VASP, to a largest force of 0.04 eV/Å.", "threshold_in_r²SCAN": {"eV": 27.9, "between_eV": [27.49, 29.0], "found": "where the spare energy vanishes, by interpolation", "the_Hf_leaves_just_above_it_as": "HfClO"}, "the_kicked_atoms": {"about": "In r²SCAN, before the kick. Bonds are judged by distance, up to 1.25 times the covalent radii's sum, but none is counted between a compound's cations, and only one for an H on a non-metal. Bader's charges scatter by about 0.1 e between like atoms.", "kicked_mass_Da": 213.9, "depth_of_the_Hf_under_the_highest_atom_Å": 2.91, "bonds_to_the_rest_Å": {"Hf–O": [2.07, 2.11, 2.15, 2.17, 2.24, 2.25], "Cl–Hf": [2.56]}, "bonds_within_the_group_Å": {"Hf–Cl": [2.64]}, "in_the_way": "Going straight, a kicked Hf would pass 1.90 Å from O 89. They're 2.17 Å apart at rest, and their covalent radii sum to 2.41. So it probably has to squeeze past, and the threshold may not be a measure of its bonds alone.", "Bader_charges_e": {"the_kicked_Hf": 2.63, "the_whole_group": 1.95, "mean_of_the_atoms_that_hold_it": {"Hf": 2.55, "O": -1.31}}, "the_slab's_gap_on_these_k_points_eV": 4.4}, "frozen_removal_energy": {"about": "The energy to take the kicked atoms far away with every atom frozen, theirs and the slab's, as single points on the r²SCAN structure. The slab and the free atoms are each neutral, and each the lowest that a few starting spins led to. The other methods start from r²SCAN's electronic states, and only rVV10 has long-range dispersion. Nothing relaxes, so it's more than a desorption energy.", "eV": {"r²SCAN": 21.64, "r²SCAN+rVV10": 22.11, "PBEsol": 21.33, "RPBE": 18.82, "HSE06": 21.77}, "the_methods": "agree that it costs energy", "spread_eV": 3.28, "spread_%_of_r²SCAN's": 15.2, "moments_in_r²SCAN_μB": {"free HfCl": 1, "the slab that is left": 3.0}}, "trials_in_r²SCAN": [{"kick_eV": 27.49, "outcome": "HfClO comes clear, but would fall back", "after_fs": 423, "steps_calculated": 180, "highest_rise_of_the_group's_centre_Å": 6.66, "binding_that_remains_eV": 0.17, "spare_eV": -0.51, "drift_of_the_total_energy_%_of_the_kick": 3.2}, {"kick_eV": 29.0, "outcome": "HfClO leaves", "after_fs": 265, "steps_calculated": 127, "highest_rise_of_the_group's_centre_Å": 6.8, "kinetic_energy_along_the_normal_eV": 2.52, "binding_that_remains_eV": 0.57, "spare_eV": 1.61, "gained_by_changes_of_spin_state_eV": 0.01, "drift_of_the_total_energy_%_of_the_kick": 2.0}, {"kick_eV": 30.59, "outcome": "HfClO leaves", "after_fs": 262, "steps_calculated": 126, "highest_rise_of_the_group's_centre_Å": 7.28, "kinetic_energy_along_the_normal_eV": 3.8, "binding_that_remains_eV": 0.2, "spare_eV": 3.25, "drift_of_the_total_energy_%_of_the_kick": 1.8}], "the_slowest_flight_that_left": {"about": "In r²SCAN, after the kick of 29.0 eV. The rise, the kinetic energy and the pull are along the normal, for the centre of mass of the kicked atoms with any ligands that hung on them, less any that have broken away. Their moment is that within the PAW spheres, which hold only part of it.", "columns": ["fs", "rise_Å", "kinetic_energy_eV", "the_cell's_potential_energy_eV", "pull_back_eV_per_Å", "moment_μB"], "rows": [[10.11, 0.51, 27.21, 1.68, 5.83, 0.0], [21.19, 1.04, 23.79, 4.09, 6.65, 0.0], [32.88, 1.56, 20.33, 5.97, 6.61, 0.0], [45.34, 2.07, 16.98, 7.9, 6.56, 0.0], [58.18, 2.55, 13.92, 9.73, 5.95, 0.0], [72.55, 3.04, 11.58, 11.65, 4.42, 0.0], [89.3, 3.54, 8.52, 14.41, 6.73, 0.0], [109.0, 4.04, 6.23, 15.98, 0.95, 0.0], [129.68, 4.53, 5.98, 17.28, 2.54, 0.0], [151.02, 5.0, 5.04, 17.34, -0.12, 0.0], [177.99, 5.53, 3.24, 19.43, 3.46, 0.28], [207.45, 6.02, 2.61, 21.29, 3.66, 0.46], [241.91, 6.51, 1.93, 21.19, 1.16, 0.36]], "hardest_pull_eV_per_Å": 6.86, "at_a_rise_of_Å": 3.45, "as_HfClO_comes_clear": {"angle_from_the_normal_deg": 23, "kinetic_energy_of_its_sideways_motion_eV": 0.47, "kinetic_energy_of_its_rotation_and_vibration_eV": 1.88, "kinetic_energy_of_the_slab_eV": 5.18, "largest_move_of_an_atom_of_the_slab_Å": 3.07}}, "tests_of_the_method": {"The frozen removal energy in r²SCAN on a shifted 2×2 mesh": {"eV": 21.64, "difference_eV": 0.0, "difference_%": 0.0}, "The frozen removal energy in r²SCAN with harder or semicore PAW files at 600 eV": {"eV": 21.45, "difference_eV": -0.19, "difference_%": -0.9}}, "structure": {"about": "In Å, with atoms counted from 0.", "cell": [[11.045, 0.0, 0.0], [-0.301, 10.819, 0.0], [0.0, 0.0, 25.6]], "symbols": ["O", "O", "O", "Hf", "Hf", "O", "O", "O", "Hf", "O", "Hf", "Hf", "O", "O", "O", "O", "O", "Hf", "O", "Hf", "Hf", "O", "O", "O", "O", "O", "O", "Hf", "O", "O", "Hf", "O", "Hf", "Hf", "O", "Hf", "O", "O", "O", "Hf", "O", "H", "H", "O", "H", "H", "O", "H", "H", "O", "Hf", "O", "O", "O", "O", "O", "Hf", "Hf", "O", "O", "Hf", "O", "O", "Hf", "O", "O", "O", "O", "Hf", "O", "Hf", "O", "Hf", "O", "O", "O", "Hf", "O", "Hf", "O", "Hf", "Hf", "O", "O", "O", "O", "Hf", "O", "O", "O", "Hf", "O", "Cl", "Cl"], "positions": [[4.261, 1.958, 4.916], [9.528, 8.735, 4.066], [10.165, 4.413, 4.75], [1.026, 4.792, 4.981], [-0.088, 9.996, 4.558], [4.146, 7.474, 2.655], [6.901, 8.256, 4.61], [1.971, 3.436, 3.627], [3.057, 7.979, 4.209], [5.046, 4.194, 6.951], [2.333, 1.742, 4.914], [5.618, 2.347, 6.356], [9.872, 0.572, 5.287], [7.57, 2.533, 5.751], [1.544, 9.102, 3.87], [0.983, 5.385, 6.872], [2.018, 6.307, 4.3], [8.725, 8.243, 5.782], [9.403, 6.454, 6.39], [8.717, 4.309, 6.109], [5.617, 9.168, 6.042], [10.53, 9.066, 6.431], [4.279, 2.08, 8.061], [5.564, 0.263, 6.567], [1.72, 0.124, 5.932], [3.958, 7.954, 6.117], [6.887, 7.56, 6.973], [8.797, 1.012, 6.78], [7.66, 9.826, 6.836], [9.74, 2.813, 7.216], [-0.152, 6.857, 7.828], [7.726, 4.499, 7.956], [0.732, 10.249, 7.7], [0.517, 3.438, 7.92], [1.548, 3.061, 6.13], [6.206, 5.764, 7.69], [1.466, 8.172, 7.661], [6.846, 1.814, 8.203], [5.192, 9.052, 8.168], [3.387, 7.977, 8.179], [6.962, 5.309, 5.578], [6.879, 6.044, 4.958], [6.892, 8.544, 3.691], [1.034, 0.885, 3.479], [0.503, 1.544, 3.021], [2.618, 3.776, 3.006], [4.565, 9.685, 4.312], [4.377, 10.627, 4.22], [3.936, 6.808, 2.0], [4.176, 6.147, 8.299], [4.024, 3.97, 8.753], [9.424, 8.078, 8.837], [9.931, 0.183, 8.288], [10.334, 5.049, 8.616], [5.785, 4.45, 9.599], [2.812, 10.19, 8.565], [5.127, 0.289, 8.653], [7.387, 8.719, 8.738], [0.973, 1.478, 8.358], [3.861, 2.846, 10.591], [7.485, 3.15, 9.602], [-0.052, 3.118, 10.178], [0.492, 6.828, 9.937], [5.079, 4.352, 11.726], [6.792, 6.896, 9.401], [0.477, 9.924, 9.709], [4.434, 0.22, 10.579], [6.661, 10.434, 9.579], [10.75, 1.045, 10.006], [8.425, 4.729, 10.673], [10.415, 5.148, 10.6], [8.746, 1.655, 10.376], [2.27, 10.066, 10.736], [2.054, 4.017, 9.121], [6.352, 2.667, 11.214], [3.059, 8.129, 10.244], [10.291, 8.545, 10.79], [6.284, 5.814, 12.323], [7.618, 6.554, 11.18], [4.518, 3.045, 13.084], [7.693, 10.763, 11.241], [5.054, 1.372, 12.144], [1.565, 1.231, 11.08], [9.713, 10.443, 11.396], [6.688, 0.357, 12.596], [0.995, 4.919, 11.79], [1.952, 3.25, 10.988], [9.611, 6.784, 11.655], [3.443, 5.287, 11.024], [1.039, 8.615, 11.78], [2.11, 6.774, 11.452], [7.946, 8.663, 10.932], [3.343, -0.212, 13.205], [2.991, 6.936, 13.642]], "held_atoms": [0, 1, 2, 3, 4, 5, 6, 7, 8, 9, 10, 11, 12, 13, 14, 15, 16, 17, 18, 19, 20, 21, 22, 23, 24, 25, 26, 27, 28, 29, 30, 31, 32, 33, 34, 35, 36, 37, 38, 39, 40, 41, 42, 43, 44, 45, 46, 47, 48], "kicked_atoms": [72, 92], "direction_of_the_kick": [0, 0, 1], "moves_of_over_0.2_Å_by_the_end_of_the_trial_at_29.0_eV": {"O 49": [-0.01, -0.12, -0.18], "O 52": [-0.23, -0.05, 0.12], "O 53": [0.05, -0.14, 0.18], "O 54": [-0.21, 0.01, 0.09], "O 55": [0.25, 0.07, -0.07], "O 59": [-0.19, -0.89, 0.67], "O 61": [0.29, -0.42, 0.86], "O 62": [-0.22, 0.04, 0.02], "Hf 63": [0.35, -0.15, 0.32], "O 65": [-0.21, 0.01, 0.04], "O 66": [-0.49, 0.18, 7.67], "O 67": [-0.23, -0.03, 0.12], "Hf 68": [-0.28, -0.15, 0.16], "Hf 72": [-0.22, 1.42, 6.98], "O 75": [0.2, -0.89, -0.18], "O 79": [0.9, 0.04, 0.57], "Hf 80": [-0.46, -0.02, 0.15], "Hf 81": [-0.42, 0.07, 0.87], "O 82": [1.26, 1.17, 2.54], "O 83": [-0.34, -0.02, 0.05], "O 84": [-0.48, -0.32, 0.25], "O 85": [0.07, 0.34, 0.29], "Hf 86": [0.15, -0.02, 1.12], "O 88": [0.07, -0.65, 0.74], "O 89": [-0.14, -0.25, 0.2], "Hf 90": [0.09, 0.23, 0.31], "O 91": [-0.41, 0.0, 0.02], "Cl 92": [-2.26, 0.01, 5.92], "Cl 93": [0.54, 1.07, -0.19]}}, "run_times": ["r²SCAN relaxation in VASP (94 atoms): 753 s on 16 vCPUs (Intel Xeon).", "single point in VASP (r²SCAN), 9 runs (91 to 94 atoms): 254 to 1,924 s each on 16 vCPUs (AMD EPYC, Intel Xeon).", "single points of a free atom or molecule in VASP, in several spin states (r²SCAN), 5 runs (2 to 3 atoms): 103 to 398 s each on 16 vCPUs (AMD EPYC, Intel Xeon).", "a leg of a r²SCAN trajectory in VASP, 23 runs (94 atoms): 1,795 to 7,572 s each on 16 vCPUs (AMD EPYC, Intel Xeon).", "single points in VASP (r²SCAN, r²SCAN+rVV10, PBEsol, RPBE), 2 runs (92 to 94 atoms): 199 to 561 s each on 16 vCPUs (AMD EPYC).", "single points of a free atom or molecule in VASP, in several spin states (r²SCAN, r²SCAN+rVV10, PBEsol, RPBE) (2 atoms): 188 s on 16 vCPUs (AMD EPYC).", "r²SCAN single point in VASP, with Bader's charges by critic2 (94 atoms): 188 s on 16 vCPUs (Intel Xeon).", "single points in VASP (r²SCAN, HSE06), 2 runs (92 to 94 atoms): 1,119 to 3,294 s each on 16 vCPUs (AMD EPYC, Intel Xeon).", "single points of a free atom or molecule in VASP, in several spin states (r²SCAN, HSE06) (2 atoms): 186 s on 16 vCPUs (Intel Xeon)."]}